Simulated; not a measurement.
{"film": "amorphous In–Mg–Zn oxide (In:Mg:Zn = 3:1:2)", "defect": "an oxygen vacancy", "series": "Oxygen vacancies in amorphous In–Mg–Zn oxide (In:Mg:Zn = 3:1:2), from site to site", "method": "Plane-wave PAW DFT in our DFT code, at the one k-point (¼, ¼, ¼) and at the film's own fixed lattice. r²SCAN found the structures, with the middle of a smooth cutoff at 330 eV in the searches and then at 540 eV. HSE06, DD-PBE0 and HISS are single points at those structures, at 510 eV. DD-PBE0 has 1/ε∞ = 0.265 of exact exchange, by the film's calculated ε∞, and HISS is a double range-separated hybrid. An even number of electrons was relaxed without spin, and then tested for a lower magnetic state in r²SCAN, but in the hybrids only at saddles with a narrow gap. \"HSE06, relaxed\" is no single point, but has each structure converged again in HSE06. At each charge DFT relaxed starting structures about the site, and for a full shell that stayed there a learned potential proposed more. The lowest form at the site was taken, which needn't be the lowest in the cell. Where hops were searched, it then settled, step by step, into any lower minimum that it reaches with its electrons kept, either over less than 0.2 eV or, if that minimum is no hop away, by a way no higher than its lowest hop. Values are for the settled form unless they say otherwise. A vacancy lies at that O site of the perfect film which is left over when all O are matched to those by the least movement, so it can move while trapped electrons stay on some of the same metals. An ionised one often settles at another site, and its main level then includes that move. Annealing, which wasn't done, would let an ionised one find lower sites and the glass close up further about it, and so raise its levels. Where no other start held two electrons, some moved metals or an O by 1 to 3 Å to make room for them, and how fast such a form arises is unknown. A formation energy has the Fermi level at the conduction edge, counts O from ½O₂ and H from ½H₂ at rest, and has Kumagai and Oba's correction for a charge's images. A level (q/q′) is the Fermi level at which those charges tie. Levels are counted from the same method's conduction edge in the perfect cell, with its atoms at rest, so a negative one is in the gap and a positive one in the band. That edge is at Γ, from a 2×2×2 mesh. Electrons that spread over more than a quarter of the atoms are the band's, and give no value. Atoms' shares and charges, lengths and harmonic wavenumbers are r²SCAN's. A free energy adds the ideal gas and three modes for each atom that comes or goes, and no other change in the film's vibrations or edges. To see whether the glass itself had relaxed, each full shell's form was undone, with any missing O put back in the best of up to 25 holes. A form one hop away wasn't, and may include such a gain. It's the end of one of the lowest few hops, and others may end lower. A metal counts as bonded to O and to H within 2.65 and 2.45 Å for In, 2.65 and 2.45 Å for Mg and 2.5 and 2.25 Å for Zn. A bond to O is broken or made if it passes that by 0.15 Å on both sides. Coordinates are in Å from the O, the vacant site, the H or the middle of two H.", "film's_making": "The film is modelled by 6 cubic and periodic cells of 162 atoms, with no surface and no hydrogen of their own. They're fully oxidised (In at +3, Mg at +2, Zn at +2), so no cation dopes them, and they have no carriers. A learned potential cooled each from a melt, at 30 K/ps from 1,900 to 700 K, at no pressure. Its cations began mixed at random, and cells so small can't show whether they would separate. 1 more of this film's cells was dropped for beginning to crystallise. r²SCAN relaxed the cells to zero pressure, though a cube keeps a shear stress, mostly of 1 to 2 GPa, and aged them: it put a vacancy (neutral, and +2) or a proton at each O, or a hydride beside each metal atom, relaxed, undid that and relaxed again, and kept forms that were over 0.04 eV lower with no O–O or metal–metal bond. A wider search can still find lower ones. A sputtered or ALD film isn't made so, and its structure may differ.", "known_errors": "A random sample of defects was repeated, across some tens of amorphous oxides of In or Sn with various other cations. At the same structures, 34 r²SCAN levels differed in VASP by 0.03 eV, and 70 formation energies by 0.05 (root mean squares; 2 and 4% of the gap). From each method's conduction edge, 136 levels lay on average 0.53 eV higher in r²SCAN than in the RPA with G₀W₀'s edge, and 0.38 higher in HSE06 (20 and 14% of G₀W₀'s gap). DD-PBE0's and HISS's differed from the RPA's by 2 and 4% of it (root mean squares), though their gaps are 19 and 23% wider. None of those was a one-electron level, or that of a hydroxyl's own search. The following tests are of the same methods in amorphous In–Ga–Zn oxides, and not in this film. At 34 sites r²SCAN's search was repeated with twice the effort and another seed. Of their 60 forms, 49 kept their energy within 0.05 eV. Seven came out lower, by up to 0.4 eV (about 30% of r²SCAN's gap), and four higher, by up to 0.75. Forms in five compositions were relaxed again in cells eight times as large, in r²SCAN at the lower cutoff and with no new search. Some bare vacancies then gave their electrons to the band, and fell by 0.4 to 1.5 eV (30% of r²SCAN's gap or more), so the small cell can hold forms that a film wouldn't. They were all three neutral ones whose filled level lay within 0.3 eV of the conduction edge, three of 13 from there to 0.7, and seven of nine at +1 within 0.6, but none of 13 deeper forms. With electrons kept at the defect, 39 levels moved by 0.05 eV (root mean square; 4% of that gap), and 81 formation energies by 0.06, but 20 others, in which more than five atoms move over 0.5 Å, by 0.18 (15%). Where the ionised vacancy barely stays at its site, how far it settles depends on the search. ", "lab_check": "Nothing that this method gives for defects in this film has been checked against measurements. Against six measured amorphous oxides with Sn or Mg, HSE06's gaps were on average 31% too narrow, and HISS's and DD-PBE0's 12 and 15% off (root mean squares). What follows is of the same method in oxides of In, Ga and Zn alone. We found no measured thermodynamic level or formation energy of this defect in an amorphous film, so those and their trends with composition are unchecked. In crystalline ZnO, each method makes the vacancy deep, with no stable +1 charge, as is observed. Its filled level's depth there was 32% (1.0 eV) less than its absorption peak's energy in HSE06, which misses our bar of 0.8 eV, and 9 to 11% less in DD-PBE0 and HISS. With no bar set, 53 neutral vacancies' filled levels in amorphous InGaZnO₄ were compared with the mean optical depths of states in two sorts of transistor, which were put down to vacancies only by comparison with DFT. On average HSE06's were 17 and 31% too shallow, DD-PBE0's 36 and 13% too deep, and HISS's within 15%. HSE06's gap of amorphous InGaZnO₄ is 21% under measured ones, and DD-PBE0's and HISS's are 8 to 9% over.", "cell": {"atoms": "In36 Mg12 Zn24 O90", "side_Å": 12.77, "film's_density_g/cm³": 5.93}, "site": "cell 1, site 90 (In2MgZn), an O that was chosen at random, apart from its cell's others", "that_O_in_the_perfect_film": {"its_metals_(and_how_many_O_each_has)": "Zn at 1.85 Å (3 O), Mg at 2.06 Å (5 O), In at 2.08 Å (5 O), In at 2.54 Å (6 O)", "Bader_charge_e": -1.35, "electron's_potential_energy_over_the_mean_at_O_eV": -0.68, "atoms_within_3.5_Å_xyz": "O 0.00 0.00 0.00; Zn 0.85 1.63 -0.24; Mg 0.55 -0.69 1.86; In -2.03 0.10 -0.45; In 1.51 -1.51 -1.37; O 1.46 -2.27 0.66; O 0.18 1.19 2.84; O -2.10 -0.63 -2.43; O -2.77 -1.87 -0.02; O 3.22 -0.29 -0.90; O 1.38 -0.25 -3.06; Zn -0.57 0.25 -3.33; O -0.10 -3.02 -1.54; O 1.94 2.41 -1.57; O 1.22 3.14 0.95"}, "cell's_gap_eV": {"r²SCAN": 1.08, "HSE06": 2.12, "DD-PBE0": 2.95, "HISS": 2.97, "HSE06, relaxed": 2.2}, "calculated_static_permittivity_in_the_correction": 13.3, "charges": [{"charge": "+2", "starting_structures": "23, of which 23 went to another place or bonding", "has_settled_at_another_O_site": {"its_metals_(and_how_many_O_each_has)": "In at 2.15 Å (5 O), In at 2.15 Å (6 O), In at 2.27 Å (7 O)", "Bader_charge_e": -1.3, "electron's_potential_energy_over_the_mean_at_O_eV": 0.43}, "from_the_chosen_site_Å": 3.35, "film's_change": {"furthest_move": "O by 3.35 Å", "move_over_0.5_Å": "3 O", "bonds_broken": "5 In–O and 1 Zn–O", "bonds_made": "2 In–O, 2 Mg–O and 2 Zn–O"}, "atoms_within_3.5_Å_xyz": "O 0.67 0.44 2.07; In -1.92 -1.40 -0.41; In 0.14 1.64 -1.81; In 2.23 -1.00 -0.38; O 1.70 0.30 -1.87; O -1.66 -0.01 -1.93; O 1.17 -2.16 0.97; O 1.35 2.58 0.24; In 0.01 -1.46 2.53; O -1.28 2.60 -0.63; O -1.78 -2.01 1.60; Zn -2.43 1.93 0.76; O -3.20 0.24 0.92; O -0.83 -2.83 -1.64; In 2.43 1.57 1.74", "formation_energy_eV": {"r²SCAN": 2.19, "HSE06": 2.3, "DD-PBE0": 3.04, "HISS": 3.32, "HSE06, relaxed": 2.37}, "of_which_the_images'_correction_in_r²SCAN_eV": 0.44, "a_lower_form_one_hop_away": {"hop": "the vacancy moves", "barrier_in_r²SCAN_eV": 0.86, "formation_energy_eV": {"r²SCAN": 1.99, "HSE06": 2.03, "DD-PBE0": 2.76, "HISS": 2.92, "HSE06, relaxed": 2.09}}, "formation_energy_at_the_chosen_site,_before_it_settles_eV": {"r²SCAN": 4.91, "HSE06": 5.08, "DD-PBE0": 5.82, "HISS": 6.11}}, {"charge": "+1", "starting_structures": "3", "trapped_electrons": {"of_the_highest_filled_level": "In with 4 O has 25% (and gains 0.46 e), Zn with 3 O has 13% (and gains 0.15 e)", "closest_of_those_metals": "In–Zn at 2.88 Å, against 3.27 in the perfect film"}, "has_settled_at_another_O_site": {"its_metals_(and_how_many_O_each_has)": "Mg at 2.02 Å (4 O), In at 2.10 Å (5 O), In at 2.16 Å (6 O), Mg at 2.19 Å (5 O)", "Bader_charge_e": -1.43, "electron's_potential_energy_over_the_mean_at_O_eV": 0.38}, "from_the_chosen_site_Å": 2.78, "film's_change": {"furthest_move": "O by 1.81 Å", "move_over_0.5_Å": "3 O, 1 Mg, 1 Zn and 2 In", "bonds_broken": "3 In–O, 2 Mg–O and 2 Zn–O", "bonds_made": "1 In–O, 3 Mg–O and 2 Zn–O"}, "trapped_electrons'_Kohn–Sham_level_eV": {"r²SCAN": -0.76, "HSE06": -1.37, "DD-PBE0": -2.15, "HISS": -1.98, "HSE06, relaxed": -1.37}, "formation_energy_eV": {"r²SCAN": 3.51, "HSE06": 3.41, "DD-PBE0": 3.79, "HISS": 3.96, "HSE06, relaxed": 3.46}, "of_which_the_images'_correction_in_r²SCAN_eV": 0.1}, {"charge": "0", "starting_structures": "32, of which 9 gave electrons to the conduction band", "trapped_electrons": {"of_the_highest_filled_level": "In with 3 O has 22% (and gains 0.75 e), Zn with 3 O has 15% (and gains 0.31 e)", "closest_of_those_metals": "In–Zn at 2.64 Å, against 3.27 in the perfect film"}, "film's_change": {"furthest_move": "O by 1.59 Å", "move_over_0.5_Å": "3 O, 1 Mg, 1 In and 1 Zn", "bonds_broken": "1 In–O, 2 Mg–O and 2 Zn–O", "bonds_made": "1 In–O, 3 Mg–O and 2 Zn–O"}, "atoms_within_3.5_Å_xyz": "Zn 0.80 1.28 -0.13; O 1.34 -0.68 0.53; In -1.59 0.36 -0.76; Mg 0.54 -0.56 2.32; In 1.61 -1.52 -1.48; O -2.59 -1.59 -0.04; O 0.01 -2.93 -1.28; O 1.88 2.25 -1.48; O 0.14 1.19 3.09; O 1.18 2.98 1.03; Zn -1.65 -2.68 1.27; O 1.21 -0.35 -3.15; O -2.14 -0.67 -2.60; Zn -1.81 -2.40 -1.76", "trapped_electrons'_Kohn–Sham_level_eV": {"r²SCAN": -0.57, "HSE06": -1.15, "DD-PBE0": -1.91, "HISS": -1.65, "HSE06, relaxed": -1.26}, "formation_energy_eV": {"r²SCAN": 3.2, "HSE06": 2.83, "DD-PBE0": 2.84, "HISS": 2.99, "HSE06, relaxed": 2.84}}], "level_(+2/0)_from_the_conduction_edge_eV": {"r²SCAN": 0.5, "HSE06": 0.26, "DD-PBE0": -0.1, "HISS": -0.17, "HSE06, relaxed": 0.23}, "that_level_with_the_lower_forms_one_hop_away_eV": {"r²SCAN": 0.6, "HSE06": 0.4, "DD-PBE0": 0.04, "HISS": 0.04, "HSE06, relaxed": 0.37}, "stable_charge_at_the_conduction_edge,_before_any_hop": {"r²SCAN": "+2", "HSE06": "+2", "DD-PBE0": "0", "HISS": "0", "HSE06, relaxed": "+2"}, "those_methods_agree_on_it": false, "levels_with_every_charge_at_the_chosen_site_eV": {"(+2/0)": {"r²SCAN": -0.86, "HSE06": -1.13, "DD-PBE0": -1.49, "HISS": -1.56}}, "repeats": [{"method": "Exact exchange with RPA correlation in our DFT code, on r²SCAN's orbitals, with a screening cutoff of 200 eV and at the same k-point and structures. The program warns of so coarse a mesh, but in one InGaZnO₄ cell a 2×2×2 one moved a level and two barriers by under 0.01 eV (about 1% of a barrier). The gap and the edge are G₀W₀'s, on r²SCAN, with a 2×2×2 mesh and a screening cutoff of 100 eV, and the images' correction is r²SCAN's.", "cell's_gap_eV": 2.54, "level_(+2/0)_from_the_conduction_edge_eV": -0.06}], "notes": ["In DD-PBE0 and HISS, the other charge is the stable one after that hop.", "At charge +2, a plain relaxation, as the O left it, took the vacancy to another site, and lower than its form at the chosen site settled, so it settled from there instead."], "note_on_the_runs": "A run of rough relaxations has up to four, with the time of all and the steps of the longest.", "run_times": ["rough r²SCAN relaxations of a search, in our DFT code, 37 runs (161 to 162 atoms): 81 to 2,738 s each on 4 vCPUs (AMD EPYC, AMD EPYC 9755, Intel Xeon).", "relaxations with a learned potential, and not DFT (161 atoms): 5 s on one shared H100.", "r²SCAN relaxation and single point, in our DFT code, 7 runs (161 to 162 atoms): 187 to 432 s each on 8 vCPUs (AMD EPYC, AMD EPYC 9755, Intel Xeon).", "single points in HSE06, DD-PBE0, HISS, with the search for lower states, in our DFT code, 5 runs (161 to 162 atoms): 37 to 145 s each on one H100.", "HSE06 relaxation and single point, in our DFT code, 5 runs (161 to 162 atoms): 22 to 63 s each on one H100.", "the molecule O₂ in each method, in our DFT code (2 atoms): 48 s on one H200.", "r²SCAN force constants by finite differences, in our DFT code (162 atoms): 233 s on 8 vCPUs (AMD EPYC).", "single point with r²SCAN, then GW, in our DFT code (162 atoms): 38 s on one H100.", "single point with r²SCAN, then the RPA, in our DFT code, 2 runs (161 atoms): 93 to 100 s each on one H100.", "single points in r²SCAN, HSE06, DD-PBE0, HISS, with the search for lower states, in our DFT code (162 atoms): 127 s on one H100.", "single points in HSE06, with the search for lower states, in our DFT code (162 atoms): 46 s on one H100."]}